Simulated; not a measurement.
{"formula": "TlCdBr3", "space_group": "Pnma", "property": "band gap", "method": {"name": "HSE06, without phonons or spin–orbit coupling, but for the values that name the coupling", "program": "dft", "known_error": "In our tests on ten halides of Tl or Pb, HSE06 without spin–orbit coupling missed the measured gap by 0.3 eV on average, either way."}, "notes": ["HSE06's band edges were sought on its k-mesh, at points where the ground state's bands lie at or near their edges, and where its own levels pointed to a narrower gap. So a place that symmetry doesn't fix is usually taken from those bands, and is only rough.", "The change that spin–orbit coupling makes to the gap is from HSE06 made self-consistent with it.", "In our tests on five halides of Tl or Pb, HSE06's gap with the coupling was 0.4 to 1.0 eV narrower than the measured one.", "Coordinates of k are in the reciprocal axes of the conventional cell."], "structure": {"cell": {"a": 9.331, "b": 4.115, "c": 15.331}, "sites": [["Tl", "4c", 0.0666, 0.25, 0.1758], ["Cd", "4c", 0.3333, 0.25, 0.9431], ["Br", "4c", 0.2093, 0.25, 0.7856], ["Br", "4c", 0.3361, 0.25, 0.5067], ["Br", "4c", 0.4744, 0.25, 0.1056]], "relaxed_in": "r²SCAN+rVV10", "starting_structure": "a measured one from the Crystallography Open Database"}, "values": {"band_gap_eV": 3.58, "gap_type": "indirect", "valence_top_at": "Γ", "conduction_bottom_at": "near k = (0, 0.48, 0)", "least_direct_gap_eV": 3.64, "least_direct_gap_at": "zone-boundary point k = (0, 0, 0.5)", "band_gap_with_spin_orbit_eV": 3.29, "least_direct_gap_with_spin_orbit_eV": 3.55}, "ground_state": {"method": "r²SCAN+rVV10", "program": "dft", "energy_above_hull_meV_per_atom": 0, "band_gap_eV": 3.12, "band_gap_with_spin_orbit_eV": 2.84, "magnetic_order": "none"}, "run_times": {"this_property": ["HSE06 single point with band energies (20 atoms, 12 k-points, bands at 4 k-points): 29 s on 32 vCPUs (AMD EPYC).", "HSE06 single point with band energies (20 atoms, 8 k-points, bands at 3 k-points): 34 s on 16 vCPUs (AMD EPYC).", "HSE06+SOC single point with band energies (20 atoms, 8 k-points, bands at 3 k-points): 2.6 min on 32 vCPUs (AMD EPYC).", "Together these used 1.8 vCPU-hours."]}}